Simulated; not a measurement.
{"formula": "SrTa2O6", "space_group": "Pnma", "property": "relaxed structure and ground state", "method": {"name": "r²SCAN+D3", "program": "dft", "in_general": "The crystal is relaxed with density functional theory in a plane-wave PAW code, using r²SCAN+D3, with spin. That is r²SCAN, a meta-GGA functional, with the D3(BJ) correction for dispersion forces. DFT starts from a learned potential's guess (PET-MAD or PET-OMat) where that lies near the starting structure, and from the starting structure too where the guess goes far. A few collinear magnetic orders are tried wherever a moment survives, and the relaxation keeps the starting symmetry unless such an order lowers it. All this is at 0 K, for perfectly ordered crystals, without zero-point energy, spin–orbit coupling or a Hubbard U. D3 adds an attraction between pairs of atoms, whose strength goes by their elements and their numbers of neighbours. It is used with Becke–Johnson damping and without its three-body term. D4 has one, but its pair terms differ too, since they depend on charges and have other fitted numbers. In the binding between layers, chains or molecules, that difference outweighed the triples in about half of 38 crystals that we compared. For some elements the pairs' strength can change abruptly with the number of neighbours, which put steps of up to 75 meV per atom in the energies of their measured crystals as we scaled the cells. Such steps turned up with Cr, Mn, Fe, Co, Ni, Ge, Mo, Tc, Ru, Pd, In, Sn, W, Re, Tl and Pb, though seldom with some of them."}, "structure": {"cell": {"a": 11.01, "b": 7.618, "c": 5.606}, "sites": [["Sr", "4c", 0.0391, 0.25, 0.0381], ["Ta", "8d", 0.1427, 0.5043, 0.5361], ["O", "4c", 0.1466, 0.25, 0.4683], ["O", "4c", 0.3703, 0.25, 0.1408], ["O", "8d", 0.0246, 0.5344, 0.2816], ["O", "8d", 0.2127, 0.05, 0.8608]], "relaxed_in": "r²SCAN+D3", "starting_structure": "a measured one from the Crystallography Open Database", "before_relaxation": {"space_group": "Pnma", "cell": {"a": 11.013, "b": 7.632, "c": 5.621}, "sites": [["Sr", "4c", 0.0387, 0.25, 0.0377], ["Ta", "8d", 0.1426, 0.5042, 0.5362], ["O", "4c", 0.143, 0.25, 0.469], ["O", "4c", 0.371, 0.25, 0.141], ["O", "8d", 0.025, 0.533, 0.28], ["O", "8d", 0.215, 0.049, 0.859]]}}, "values": {"volume_Å3_per_atom": 13.06, "density_g_per_cm3": 7.71, "formation_energy_eV_per_atom": -3.317, "band_gap_eV": 3.87, "least_direct_gap_eV": 3.87, "magnetic_order": "none"}, "measured": ["Measured at an unlisted temperature: a = 11.013 Å, b = 7.632 Å and c = 5.621 Å (Zhurnal Neorganicheskoi Khimii 38, 1071, 1993; COD 1534928). The relaxed volume is 0.5% smaller. In the measured cell, the relaxed fractional coordinates put every atom within 0.04 Å of its measured place."], "notes_on_the_results": {"notes": ["Relaxed SrTa₂O₆: space group Pnma, 36 atoms in the primitive cell, 13.06 Å³ per atom, 7.71 g/cm³", "Neighbours: Sr has 8 O at 2.53 to 2.69 Å [1 more O at 3.41 Å]. Ta has 6 O at 1.90 to 2.13 Å [TaO₆ octahedron, uneven bonds, angles 78 to 101°]. O1 has 2 Ta at 1.97 Å (158° apart) and 1 Sr at 2.69 Å. O2 has 2 Ta at 1.97 Å (144° apart) and 1 Sr at 2.59 Å. O3 has 2 Ta at 1.94 and 2.13 Å (102° apart) and 2 Sr at 2.53 and 2.57 Å. O4 has 2 Ta at 1.90 and 2.02 Å (138° apart) and 1 Sr at 2.64 Å. The shortest Ta–Ta distance is 3.17 Å, Sr–Ta 3.58 Å and Sr–Sr 3.93 Å.", "Formation energy: −3.317 eV per atom, from fcc Sr (space group Fm-3m, ferromagnetic in r²SCAN+D3, unlike the real metal; the moments lower it by about 8 meV per atom), bcc Ta (space group Im-3m) and O₂ molecules.", "Magnetism: no moments survive from a start with parallel spins.", "Band gap (r²SCAN+D3): 3.87 eV, direct, at Γ."]}, "run_times": {"this_calculation": ["The learned potential PET-MAD, first guess at the structure, which DFT may not use (36 atoms): 10 s on 4 vCPUs (AMD EPYC).", "r²SCAN+D3 single point, 2 runs (36 atoms): 15 s (24 k-points, spin-polarised) and 19 s (90 k-points) on 16 vCPUs (Intel Xeon).", "r²SCAN+D3 relaxation (36 atoms, 24 k-points, 5 steps): 16 s on 16 vCPUs (Intel Xeon).", "r²SCAN+D3 single point with band energies (36 atoms, 24 k-points, bands at 58 k-points): 14 s on 16 vCPUs (AMD EPYC).", "r²SCAN+D3 single point with band energies (36 atoms, 24 k-points, bands at 4 k-points): 25 s on 4 vCPUs (AMD EPYC).", "s-dftd3, D3 dispersion energies at several volumes (36 atoms): 2 s on 4 vCPUs (Intel Xeon).", "Together these used 20 vCPU-minutes."]}}